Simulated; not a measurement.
{"formula": "CaLa4Y5", "space_group": "C2/m", "property": "Bader charges", "method": {"name": "r²SCAN, with Bader's analysis of the density", "program": "our DFT code", "known_error": "In our tests on over 100 crystals, our DFT code's and VASP's mean charges of an element differed by 0.01 e in the median, and by about 0.3 e at most, in perchlorates, where our DFT code's match a calculation with all the electrons."}, "notes": ["Sites are numbered by element in the order of the structure's list, and are given only where an element's atoms differ by 0.05 e or more.", "A Bader charge is not an oxidation state: in a salt it's usually smaller, and in an alloy it also counts how the atoms share the space.", "Our own script averages the atoms' charges, and gives any maximum of the density on a bond between two like atoms of a non-metal or metalloid to those atoms.", "The remaining notes are on the crystal's structure and ground state.", "r²SCAN can give a metal moments that are too large, or that the real one lacks, and can choose the wrong order."], "caution": "Some of these results are doubtful; see the notes after them.", "structure": {"cell": {"a": 19.224, "b": 3.717, "c": 10.484, "beta": 106.23}, "sites": [["Ca", "2a", 0, 0, 0], ["La", "4i", 0.2009, 0, 0.6052], ["La", "4i", 0.3986, 0, 0.2032], ["Y", "2c", 0, 0, 0.5], ["Y", "4i", 0.2001, 0, 0.098], ["Y", "4i", 0.3964, 0, 0.6886]], "relaxed_in": "r²SCAN", "starting_structure": "a calculated one from the Alexandria database"}, "values": {"mean_charges_e": null}, "ground_state": {"method": "r²SCAN", "program": "our DFT code", "energy_above_hull_meV_per_atom": 50, "magnetic_order": "antiferromagnetic"}, "notes_on_the_results": {"notes": ["A run for this analysis departs from the ground state's: a moment differs by 0.46 μB. So one of the two isn't converged, or they are in different states. For that reason its figures, which follow, don't count as the crystal's values.", "Bader charges, in e, as each element's mean: Ca +1.02, La −0.17 and Y −0.05.", "The density has maxima away from the nuclei, whose 0.08 electrons per formula unit belong to no atom.", "Where an element's atoms differ, their charges by site are: La1 −0.11, La2 −0.24, Y1 +0.16, Y2 −0.03 and Y3 −0.17.", "The atoms' regions have mean volumes, in Å³, of: Ca 19.9, La 39.1 and Y 36.5."]}, "run_times": {"this_property": ["Our DFT code, r²SCAN single point with Bader charges, 2 runs (20 atoms, 120 k-points, spin-polarised): 12 to 17 min each on 16 vCPUs (AMD EPYC)."]}}